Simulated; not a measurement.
{"formula": "Ti2FeRh", "space_group": "P4/mmm", "property": "relaxed structure and formation energy", "method": {"name": "r²SCAN", "program": "dft", "known_error": "On magnetic metals in our tests, it missed measured formation enthalpies by 0.08 eV per atom and volumes by 2% on average. Its competing phases and elements may have used any of our builds. Put on one zero, their energies agreed within 0.13 meV per atom in nine of ten, but about one magnetic run in fifty ended in another state."}, "notes": ["A learned potential took the relaxation's first steps, and DFT finished it. No distortion of lower symmetry was looked for, except any that an order of spins or orbitals brings, so the crystal may be unstable against one.", "The hull is built from a list of measured and predicted phases of these elements, in the same method. Most of those were relaxed by a learned potential and then loosely by DFT, which in a few left the potential's cell as it was.", "In our tests the cohesive energies of 22 transition metals missed by 0.4 eV per atom on average, and a compound carries its elements' errors in proportion.", "The states at the Fermi level are averaged over about 0.1 eV.", "The formation energy is relative to ω-Ti (lower in r²SCAN than its usual form), ferromagnetic bcc Fe and fcc Rh.", "r²SCAN puts the magnetic metals Cr, Fe and Co too low in energy beside many of their compounds, so one that has been made can seem unstable, most of all where that element is among its competing phases. In our tests, the formation energies of CoSb, Co₂P, Zr₂Co, HfCo₂, FeGe, FeSi and Cr₃Si lay about 0.1 to 0.2 eV per atom above measured ones, but those of Pt's alloys with Cr or Fe (CrPt₃, FePt, FePt₃ and Fe₃Pt) lay about as far below.", "r²SCAN can give a metal moments that are too large, or that the real one lacks, and can choose the wrong order."], "caution": "Some of these results are doubtful; see the notes after them.", "structure": {"cell": {"a": 3.017, "c": 6.149}, "sites": [["Ti", "2g", 0, 0, 0.2362], ["Fe", "1c", 0.5, 0.5, 0], ["Rh", "1d", 0.5, 0.5, 0.5]], "relaxed_in": "r²SCAN", "before_relaxation": {"source": "a calculated one from the Alexandria database", "space_group": "P4/mmm", "cell": {"a": 3.015, "c": 6.163}, "sites": [["Ti", "2g", 0, 0, 0.2347], ["Fe", "1c", 0.5, 0.5, 0], ["Rh", "1d", 0.5, 0.5, 0.5]]}}, "values": {"formation_energy_eV_per_atom": -0.559, "energy_above_hull_meV_per_atom": 0, "cohesive_energy_eV_per_atom": 5.43, "band_gap_eV": 0.0, "states_at_fermi_level_per_eV_per_atom": 0.58, "unenhanced_sommerfeld_coefficient_mJ_per_K2_per_mol_of_atoms": 1.36, "density_g_per_cm3": 7.55, "volume_Å3_per_atom": 13.99, "magnetic_order": "ferromagnetic", "kind_of_order_is_decided_in_this_method": true, "net_moment_μB_per_formula_unit": 0.64, "dimensions_of_bonding": 3, "is_polar": false, "nearest_neighbours_Å": {"Ti–Fe": 2.58, "Ti–Rh": 2.68}, "neighbours": {"Ti": "4 Fe at 2.58 Å, 4 Rh at 2.68 Å and 6 Ti (1 at 2.90, 4 at 3.02 and 1 at 3.24 Å)", "Fe": "8 Ti at 2.58 Å, 4 Fe at 3.02 Å and 2 Rh at 3.07 Å", "Rh": "8 Ti at 2.68 Å, 4 Rh at 3.02 Å and 2 Fe at 3.07 Å"}, "lowest_mixture_of_other_formulas": [{"formula": "Ti3Fe2Rh", "space_group": "P4/mmm", "share_of_atoms": 0.75, "formation_energy_eV_per_atom": -0.451, "structure_is_from": "Alexandria"}, {"formula": "TiRh", "space_group": "Cmcm", "share_of_atoms": 0.25, "formation_energy_eV_per_atom": -0.814, "structure_is_by_analogy": true}], "energy_above_that_mixture_meV_per_atom": -17}, "notes_on_the_results": {"notes": ["Learned potentials relaxed some other structures of this formula and put them higher, and DFT didn't calculate them, so one may still be lower. The nearest is in space group Fm-3m, and is estimated to lie about 40 meV per atom higher.", "The relaxed crystal is itself among the listed phases, one from Alexandria."]}, "run_times": {"relaxation_and_ground_state": ["The learned potential PET-OMat, first guess at the structure, which DFT may not use (4 atoms): 9 s on 4 vCPUs (AMD EPYC).", "r²SCAN single point, 5 runs (4 atoms, spin-polarised): from 8 s (192 k-points) to 22 s (768 k-points, light settings) on 4 vCPUs (AMD EPYC), summing to 87 s.", "r²SCAN relaxation (4 atoms, 648 k-points, spin-polarised, 8 steps): 20 s on 4 vCPUs (AMD EPYC).", "r²SCAN relaxation, 5 runs (spin-polarised): from 13 s (8 atoms, 350 k-points, 5 steps) to 60 s (16 atoms, 968 k-points, 4 steps) on 16 vCPUs (AMD EPYC), summing to 2.3 min.", "r²SCAN single point, 16 runs: from 6 s (4 atoms, 810 k-points, light settings) to 32 s (16 atoms, 196 k-points, spin-polarised, light settings) on 4 vCPUs (AMD EPYC), summing to 4.3 min.", "r²SCAN single point, 3 runs (16 atoms, spin-polarised): from 16 s (256 k-points, light settings) to 53 s (968 k-points) on 16 vCPUs (AMD EPYC), summing to 87 s.", "r²SCAN single point with band energies (4 atoms, 3,872 k-points, bands at 337 k-points, spin-polarised): 14 s on 16 vCPUs (AMD EPYC).", "Together these used 89 vCPU-minutes."]}}